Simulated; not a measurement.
{"formula": "GdRu2P2", "space_group": "I4/mmm", "property": "magnetic moments under pressure", "method": {"name": "r²SCAN, from cells of slightly less and more volume with the shape and atoms relaxed, at 0 K", "program": "dft", "known_error": "In our tests of r²SCAN on three strongly magnetic metals, the net moment's fall with pressure was within 12% of the measured one in two of them, but three times too small in YFe₂, and in 29 crystals whose d ln m/d ln V was 1 or more, another meta-GGA found no magnetic order in half, and typically differed by a factor of two in the rest."}, "notes": ["The remaining notes are on the crystal's structure and ground state.", "r²SCAN can choose the wrong magnetic order in a metal."], "structure": {"cell": {"a": 4.037, "c": 9.676}, "sites": [["Gd", "2a", 0, 0, 0], ["Ru", "4d", 0, 0.5, 0.25], ["P", "4e", 0, 0, 0.3724]], "relaxed_in": "r²SCAN", "starting_structure": "a calculated one from the Materials Project"}, "values": {"log_moment_slope_with_log_volume": -0.01, "hydrostatic_bulk_modulus_GPa": 154}, "ground_state": {"method": "r²SCAN", "program": "dft", "energy_above_hull_meV_per_atom": 0, "magnetic_order": "antiferromagnetic"}, "notes_on_the_results": {"notes": ["With 2% less and more volume (steps of 0.02 in ln V), and the shape and atoms relaxed, in the same magnetic order, the pressure changes by +3.30 and −2.84 GPa, which is a bulk modulus of 154 GPa. Each 1% of volume changes a by 0.22% and c by 0.56%.", "The integral of the spin density's size, which is 1.48 μB per atom, changes by −0.01% when squeezed and by −0.05% when stretched, so d ln m/d ln V is −0.01."]}, "run_times": {"this_property": ["r²SCAN relaxation in a fixed cell, 7 runs (10 atoms, 576 k-points, spin-polarised): from 20 s (2 steps) to 27 s (3 steps) on 16 vCPUs (AMD EPYC), summing to 2.6 min."]}}